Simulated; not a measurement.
{"formula": "LaAgIn3", "space_group": "I4mm", "property": "orbital make-up of the electronic states", "method": {"name": "r²SCAN, with Löwdin's projections of the states", "program": "our DFT code", "known_error": "In our tests on 61 crystals, our DFT code and VASP agreed within 0.05 eV on a centre and 1 point on a share nine times in ten, but another choice of orbitals often changes a share by 10 to 60% of itself, and typically moves a centre by 0.1 eV, or by 0.3 for an early metal's d and 0.7 for a metal's p."}, "notes": ["Our DFT code projects the states on free atoms' orbitals, made orthogonal by Löwdin's method, and our own script averages over energy, so counts and shares are approximate.", "A shell's centre is the mean energy of the middle 80% of its filled states, over all its element's atoms, and its marks are the means around their 10% and 90% points. Its count includes its share of the bonds, so a formally empty shell has one too.", "Energies are from the Fermi level, and states are counted down to −12 eV, or −17 for La 5d, In 5s and In 5p. A shell may have gaps between its marks, so its centre is a mean and needn't be a level. Weight in a distant band can pull a mark far out, and the centre too.", "Densities of states are of both spins, and are converged to about 5%, except beside narrow peaks and in dips. Those at the Fermi level are averaged over about 0.1 eV, so beside a steep edge they take in its tail.", "The rest of the states lies in shells that aren't named, such as most elements' outer s, or in no orbital, as between the atoms. Most metals' empty p shells aren't projected on, so their neighbours' counts and shares take in part of that weight.", "The d shell of La is wide enough to take in part of the neighbours' states, so its weight in the filled states and at the Fermi level can be too high.", "The f shell of La is empty in the free atom, so its count is mixed in from other states, and its weight in the filled states and at the Fermi level depends much on the projection.", "These states are calculated without spin–orbit coupling, which would split In 5p."], "values": {"filled_shells": {"La 5d": {"electrons_per_atom": 2.1, "centre_eV": -1.93, "lower_mark_eV": -5.9, "upper_mark_eV": -0.3}, "La 4f": {"electrons_per_atom": 0.1, "centre_eV": -1.25, "lower_mark_eV": -4.3, "upper_mark_eV": -0.2}, "Ag 4d": {"electrons_per_atom": 9.7, "centre_eV": -5.41, "lower_mark_eV": -6.0, "upper_mark_eV": -4.6}, "In 5s": {"electrons_per_atom": 1.1, "centre_eV": -5.8, "lower_mark_eV": -8.7, "upper_mark_eV": -2.0}, "In 5p": {"electrons_per_atom": 2.2, "centre_eV": -2.91, "lower_mark_eV": -7.0, "upper_mark_eV": -0.7}}, "states_at_the_fermi_level_per_eV_per_atom": 0.25, "mean_states_per_eV_per_atom_in_ranges_from_the_fermi_level": {"−1.5 to 0 eV": 0.5, "−0.3 to 0 eV": 0.36, "0 to 0.3 eV": 0.22, "0 to 1.5 eV": 0.87}, "shares_at_the_fermi_level_percent": {"In 5p": 44, "La 5d": 39, "La 4f": 5, "In 5s": 5, "Ag 4d": 3, "the rest": 5}, "states_at_the_fermi_level_per_eV_per_atom_of_its_element": {"La 5d": 0.49, "La 4f": 0.069, "Ag 4d": 0.032, "In 5s": 0.021, "In 5p": 0.18}}, "structure": {"cell": {"a": 4.587, "c": 12.163}, "sites": [["La", "2a", 0, 0, 0], ["Ag", "2a", 0, 0, 0.379], ["In", "2a", 0, 0, 0.596], ["In", "4b", 0, 0.5, 0.2508]], "relaxed_in": "r²SCAN", "starting_structure": "a calculated one from the Alexandria database"}, "ground_state": {"method": "r²SCAN", "program": "our DFT code", "energy_above_hull_meV_per_atom": 3, "magnetic_order": "none"}, "notes_on_the_results": {"notes": ["Within 1.5 eV of the Fermi level the density of states, per eV and atom and averaged over about 0.1 eV, is highest (5.25) at the upper end of that range. Within 1.5 eV of the Fermi level it is lowest (0.20) at +0.10 eV."]}, "run_times": {"this_property": ["Our DFT code, r²SCAN single point with density of states (5 atoms, 8×8×8 k-mesh, 15×15×15 k-mesh for the density of states): 58 s on 4 vCPUs (AMD EPYC)."]}}